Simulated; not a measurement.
{"formula": "Y2Ni12P7", "space_group": "P-6", "property": "plasma frequency and Fermi velocity", "method": {"name": "r²SCAN", "program": "The DFT code and BoltzTraP2 26.3.1", "known_error": "In our tests on 28 metals, its plasma frequencies missed the measured ones by 13% in the median and were mostly too high, most of all in the magnets Fe and FeSn, at 1.7 and 2.6 times the measured."}, "notes": ["BoltzTraP2 interpolated the bands from 120 irreducible k-points. The sums over the Fermi surface are at 300 K, without spin–orbit coupling. The plasma frequency is Drude's, unscreened. All electrons are taken to have one mean free path λ, which isn't calculated. Correlations that make electrons heavier are left out."], "values": {"plasma_frequency_eV": 1.92, "rms_fermi_velocity_1e5_m_per_s": 1.88, "resistivity_times_mean_free_path_1e-16_ohm_m2": 28.3, "lowest_plasma_frequency_eV": 1.22, "highest_plasma_frequency_eV": 2.84, "resistivity_times_mean_free_path_along_best_axis_1e-16_ohm_m2": 14.0, "resistivity_times_mean_free_path_along_worst_axis_1e-16_ohm_m2": 57.6}, "structure": {"cell": {"a": 8.977, "c": 3.671}, "sites": [["Y", "1a", 0, 0, 0], ["Y", "1d", "1/3", "2/3", 0.5], ["Ni", "3j", 0.0994, 0.3945, 0], ["Ni", "3j", 0.3929, 0.211, 0], ["Ni", "3k", 0.0475, 0.7635, 0.5], ["Ni", "3k", 0.5468, 0.1203, 0.5], ["P", "1e", "2/3", "1/3", 0], ["P", "3j", 0.0737, 0.6295, 0], ["P", "3k", 0.2633, 0.0384, 0.5]], "relaxed_in": "r²SCAN", "starting_structure": "a calculated one from the Materials Project"}, "ground_state": {"method": "r²SCAN", "program": "dft", "energy_above_hull_meV_per_atom": 0, "magnetic_order": "none"}, "notes_on_the_results": {"notes": ["The plasma frequency is 1.22 eV in the ab plane and 2.84 along c, with a root mean square of 1.92.", "The resistivity times λ is 57.6 × 10⁻¹⁶ Ω m² in the ab plane and 14.0 along c, with a harmonic mean of 28.3."]}, "run_times": {"this_property": ["r²SCAN single point with band energies, 3 runs (21 atoms, 275 k-points): from 14 s (bands at 42 k-points) to 63 s (bands at 320 k-points) on 16 vCPUs (AMD EPYC), summing to 1.9 min.", "BoltzTraP2, band interpolation and Boltzmann transport, 2 runs (21 atoms, 8 bands): 3 s (42 irreducible k-points) and 6 s (120 irreducible k-points) on 4 vCPUs (Intel Xeon).", "Together these used 30 vCPU-minutes."]}}